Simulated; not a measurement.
{"formula": "RbGdNiO3", "space_group": "Cmcm", "property": "refractive index and optical absorption", "method": {"name": "r²SCAN+U by independent particles, moved to HSE06's gap, without excitons, local fields, phonons or spin–orbit coupling", "program": "dft", "known_error": "We have no test on magnets, and in our tests on 54 other crystals with direct gaps over 1.2 eV, it missed the refractive index measured below the gap by 3% on average."}, "notes": ["In a magnet one shift for all transitions is crude, and those within an ion's own shell, which colour many such crystals, are missing. Its magnetic order, with its orbitals, has less symmetry than the given structure, and so adds to any difference between polarisations. Domains, or warmth, would average that part out. r²SCAN+U misplaces the f levels of Gd, so the transitions from or to them are unreliable.", "The onsets share the error of HSE06's gap. In our tests on 44 magnetic insulators of 3d metals, HSE06 missed the measured gap, mostly an edge of absorption, by 0.7 eV on average, and was usually too wide.", "The remaining notes are on the crystal's structure and ground state.", "In our tests on oxides, the gap in r²SCAN with a U missed measured ones by 0.5 eV on average, and was about as often too wide as too narrow.", "r²SCAN+U can choose the wrong magnetic order, or give one to a crystal that really has none."], "caution": "Some of these results are doubtful; see the notes after them.", "structure": {"cell": {"a": 3.53, "b": 12.688, "c": 9.312}, "sites": [["Rb", "4c", 0, 0.2807, 0.25], ["Gd", "4a", 0, 0, 0], ["Ni", "4c", 0, 0.5564, 0.25], ["O", "4c", 0, 0.9712, 0.25], ["O", "8f", 0, 0.3907, 0.5575]], "relaxed_in": "r²SCAN+U (U = 2.4 eV on Ni)", "starting_structure": "a calculated one from the Open Quantum Materials Database"}, "values": {"refractive_index_at_long_wavelengths": 1.84, "electronic_permittivity": 3.4, "refractive_index_at_589_nm": 1.89, "refractive_index_at_589_nm_by_polarisation": {"along a": 1.91, "along b": 1.79, "along c": 1.95}, "birefringence_at_long_wavelengths": 0.137, "birefringence_at_589_nm": 0.161, "abbe_number": 27, "onset_of_direct_absorption_at_1_per_μm_eV": 3.55, "onset_above_band_gap_eV": 0.07, "onset_of_direct_absorption_at_10_per_μm_eV": 5.32, "direct_absorption_at_589_nm_per_μm": 0, "efficiency_of_an_ideal_solar_cell_0.5_μm_thick_by_direct_absorption_percent": 1.0}, "ground_state": {"method": "r²SCAN+U", "program": "dft", "energy_above_hull_meV_per_atom": 146, "magnetic_order": "antiferromagnetic"}, "notes_on_the_results": {"notes": ["Every transition is moved up by 1.18 eV, which makes the least direct gap 3.54 eV, as in HSE06. The band gap in HSE06 is 3.47 eV, and without phonons nothing is absorbed between the two.", "The transition across r²SCAN+U's least direct gap is weak: its Kane energy 2|p|²/m is 0.05 eV, as a mean over polarisations (0.00 along a, 0.00 along b and 0.15 along c). That is summed over the 2 transitions within about 0.03 eV of the lowest. The first transition at that point whose mean Kane energy is 1 eV or more lies 2.86 eV higher.", "Some polarisation reaches 1 per μm at 3.54 eV, and at 3.99 eV all of them do, a spread of 0.45 eV. By axis, it is first reached at 3.86 eV along a, 3.99 eV along b and 3.54 eV along c.", "Up to 11 eV, the mean ε₂, smoothed by 0.1 eV, has peaks of 0.67 at 4.1 eV, 2.5 at 6.4 eV, 3.3 at 7.5 eV and 3.4 at 8.8 eV.", "The order of its spins splits polarisations that the given structure makes alike, so the spread of the onsets is unsure, and the birefringence may owe something to that order.", "The remaining notes are on the crystal's structure and ground state.", "In rougher runs, whose k-points may differ, another magnetic order lies only 1.1 meV per Gd or Ni atom above the one that is given, and has a gap in r²SCAN+U that is about 0.6 eV narrower."]}, "run_times": {"this_property": ["HSE06 single point with band energies (24 atoms, 20 k-points, bands at 8 k-points, spin-polarised): 53 s on 16 vCPUs (Intel Xeon).", "r²SCAN+U single point with independent-particle optics (24 atoms, 96 k-points, 278 bands, k·p interpolation between the k-points, spin-polarised): 2.2 min on 16 vCPUs (AMD EPYC).", "r²SCAN+U single point with independent-particle optics (24 atoms, 96 k-points, 1 k-point for the optics, 105 empty bands, spin-polarised): 79 s on 16 vCPUs (Intel Xeon).", "Together these used 70 vCPU-minutes."]}}